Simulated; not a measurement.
{"formula": "V2Br5Cl", "space_group": "P1", "property": "magnetic ordering temperature, exchange couplings and magnons", "method": {"name": "r²SCAN+U+rVV10 (U = 1 eV on V) fit to collinear orders' energies, with a classical Monte Carlo", "program": "The DFT code and UppASD 6.0.2", "known_error": "On oxides and fluorides with a U it was mostly too low, and came within a quarter of the measured ordering temperature for 7 of 9 in our first test but only 1 of 11 in a second, where it gave 0.1 to 2 times the measured one, and it was far too high for a ferromagnetic iodide."}, "notes": ["These values belong to the calculated collinear order, which may well not be the real one, and another order would have others.", "The couplings are from the energies of collinear orders, with the relaxed crystal held. 23 runs were made, in cells of up to 32 atoms. The k-meshes have 12 to 24 points.", "The model leaves out anisotropy, which can hold a collinear order against a small gain.", "The Curie–Weiss temperature is much rougher than an ordering temperature, and can have the wrong sign where couplings compete.", "A coupling's neighbours are the number of such pairs that an atom of its first site has, on average.", "With the same couplings, quantum spins S would have mean-field and Curie–Weiss temperatures (S + 1)/S times as large as these classical ones.", "With a U the couplings and magnons may still be too strong. Classical spins order too low, which can hide that in the temperature.", "An element's sites are numbered as they come in the structure.", "The remaining notes are on the crystal's structure and ground state.", "In our tests on five chlorides and bromides, the gap in r²SCAN with a U was up to 1.5 eV too narrow.", "r²SCAN+U+rVV10 can choose the wrong magnetic order, or give one to a crystal that really has none.", "With a U, an order of the d orbitals can distort a crystal far more than it really does."], "caution": "Some of these results are doubtful; see the notes after them.", "values": {"neel_temperature_K": null, "mean_field_temperature_K": null, "curie_weiss_temperature_K": -135, "model_keeps_the_order": false, "magnon_bandwidth_meV": null, "mean_spins_with_what_they_induce_μB": {"V1": 2.0, "V2": 2.0}, "chief_couplings": [{"pair": "V1–V2", "distance_Å": 3.01, "neighbours": 1, "spins": "opposed", "J_meV": -37.8}, {"pair": "V1–V2", "distance_Å": 3.19, "neighbours": 1, "spins": "parallel", "J_meV": -8.5}, {"pair": "V1–V2", "distance_Å": 7.1, "neighbours": 1, "spins": "opposed", "J_meV": 0.23}, {"pair": "V1–V2", "distance_Å": 7.1, "neighbours": 1, "spins": "opposed", "J_meV": 0.1}, {"pair": "V1–V2", "distance_Å": 7.17, "neighbours": 1, "spins": "parallel", "J_meV": 0.2}, {"pair": "V1–V2", "distance_Å": 7.17, "neighbours": 1, "spins": "parallel", "J_meV": 0.11}, {"pair": "V1–V1", "distance_Å": 6.2, "neighbours": 2, "spins": "opposed", "J_meV": -0.8}, {"pair": "V2–V2", "distance_Å": 6.2, "neighbours": 2, "spins": "opposed", "J_meV": 11.9}, {"pair": "V2–V2", "distance_Å": 6.46, "neighbours": 2, "spins": "parallel", "J_meV": -0.28}]}, "structure": {"cell": {"a": 6.198, "b": 6.395, "c": 6.448, "alpha": 119.57, "beta": 90.33, "gamma": 90.51}, "sites": [["V", "1a", 0, 0, 0], ["V", "1a", 0.486, 0.0002, 0.0002], ["Br", "1a", 0.2376, 0.318, 0.3132], ["Br", "1a", 0.243, 0.0053, 0.687], ["Br", "1a", 0.7373, 0.3097, 0.9991], ["Br", "1a", 0.7419, 0.9948, 0.306], ["Br", "1a", 0.7495, 0.6891, 0.6941], ["Cl", "1a", 0.2483, 0.7095, 0.9997]], "relaxed_in": "r²SCAN+U+rVV10 (U = 1 eV on V)", "starting_structure": "a calculated one from the Open Quantum Materials Database"}, "ground_state": {"method": "r²SCAN+U+rVV10", "program": "dft", "energy_above_hull_meV_per_atom": 40, "magnetic_order": "antiferromagnetic"}, "notes_on_the_results": {"notes": ["Those differ slightly, which adds to the error of any difference between the runs, and can by itself fail a check.", "They are fitted to E = −Σ J e·e over pairs of unit vectors, so a positive J favours parallel spins. There are 16 couplings, out to 7.2 Å, which take in those of longer bonds. Of the couplings, 7 are too small to tell from none, and taken as none. The fit has no separate term for 4 bonds within that reach, the shortest at 7.09 Å, so their couplings are either missing or taken in by others. The fit misses the energies by 0.10 meV per spin, where those energies span 50 meV per spin. One of the orders lies 20 meV per spin below the calculated order.", "All of one atom's couplings add up to: V1 +30.8, V2 +4.88 meV. In such a sum each counts as positive where it favours this order. In the model, parallel spins lie 26 meV per spin above this order, with the structure held.", "Cooled in UppASD, the model ends in another collinear order, 20 meV per spin below this order. That gain is 69.5% of the cooled state's energy. In that state the V1–V2 pairs at 3.19 Å that are parallel in this order have a mean cosine of −1.00, and the V2–V2 pairs at 6.20 Å that are opposed in this order have a mean cosine of +1.00.", "In a classical Monte Carlo (UppASD) the cooled state orders at 40 K, against 233 K in mean field. Since that state isn't the collinear order that was calculated, neither of its temperatures is given as a value. Its couplings of over a twentieth of the strongest join the spins only into chains. The Monte Carlo's figure then rests on what little holds the order together, and on the shape of the sample that was simulated, so it isn't given as a value. Whether and where the real crystal orders would also depend on quantum fluctuations and on the anisotropy, which is left out.", "The remaining notes are on the crystal's structure and ground state.", "The crystal's relaxation began in space group Amm2 with 8 atoms in the primitive cell, and didn't keep that symmetry.", "Against the structure on which the magnetic orders were first compared, the lowest one's relaxation shifts atoms by up to 0.07 Å."]}, "run_times": {"this_property": ["r²SCAN+U+rVV10 single point, 22 runs (spin-polarised): from 7 s (16 atoms, 24 k-points) to 2.8 min (32 atoms, 12 k-points) on 16 vCPUs, summing to 23 min.", "r²SCAN+U+rVV10 single point (32 atoms, 12 k-points, spin-polarised): 8.5 min on 16 vCPUs (Intel Xeon).", "UppASD, classical Heisenberg Monte Carlo temperature scan with the model's ground state (4 spins and 18 couplings per cell, supercells of some thousands of spins): 27 s on 16 vCPUs (AMD EPYC).", "Together these used 8.6 vCPU-hours."]}}